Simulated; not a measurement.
{"formula": "Be2Ge2AsP3", "space_group": "C2", "property": "doping limits", "method": {"name": "r²SCAN supercells of the charged native defects, at one k-point, corrected for their size, and set against HSE06's band edges", "program": "VASP 6.6.1, with our DFT code for the band edges and the permittivity, and pydefect 0.10.1 for the correction", "known_error": "Where two crystals' limits differed by 0.75 eV or more, the one with the lower value had reached the higher measured carrier density in 26 of 26 p-type pairs, mostly against three oxides, and 36 of 47 n-type ones, and in wide gaps the limits can be too hopeful by 0.7 eV or more."}, "notes": ["The limits are from vacancies of Be, Ge, As and P; interstitial Be, Ge, As and P; the antisites P on Be, P on Ge, As on Be, As on Ge, Be on P, Be on As, Ge on Be, Be on Ge, Ge on P and Ge on As. Net charges are in brackets, with any spin. With its electrons paired, each is taken at its usual charges, or, if it has none, at growing charges of both signs, up to one that is too great for it, and beyond 4 only as far as its ions' full charges lead. Unpaired electrons are tried where one of those states has a level for them. A listed state needn't be the defect's stable one anywhere in the gap, and at a high charge may include carriers that the host traps beside it. The supercell has 48 atoms, and its images lie 9.8 Å apart. There, at one mean-value k-point, away from Γ, VASP relaxed 126 defect structures with PBEsol, and then, with r²SCAN, each defect's best at each charge that it held. A relaxation stops, often at its first step in the second functional, once it is predicted to gain under 4 meV more in the first or 8 meV in the second, and that gain is counted. One that runs out of steps may have up to 50 meV left. The size correction (after Kumagai and Oba) uses a static permittivity of 11.0 to 11.3 by axis.", "A limit is the Fermi level at which the first of these native defects costs nothing, and says nothing of whether a dopant dissolves or is shallow."], "values": {"host_band_gap_eV": 1.48, "p_type_limit_above_valence_band_eV": -0.25, "n_type_limit_below_conduction_band_eV": 0.07, "growth_for_these_limits": "the best for each doping"}, "structure": {"cell": {"a": 11.739, "b": 5.235, "c": 5.241, "beta": 116.47}, "sites": [["Be", "4c", 0.1283, 0, 0.87], ["Ge", "4c", 0.1265, 0.513, 0.3815], ["As", "2a", 0, 0.2265, 0], ["P", "2b", 0, 0.7838, 0.5], ["P", "4c", 0.2499, 0.2571, 0.7739]], "relaxed_in": "r²SCAN", "starting_structure": "a calculated one from the Open Quantum Materials Database"}, "ground_state": {"method": "r²SCAN", "program": "our DFT code", "energy_above_hull_meV_per_atom": 4, "magnetic_order": "none"}, "notes_on_the_results": {"notes": ["Aligned by the mean electrostatic potential, HSE06's valence-band top lies 0.26 eV below r²SCAN's, and its conduction-band bottom 0.17 eV above r²SCAN's, whose gap is 1.04 eV with the supercell's settings. The chemical potentials are bounded by the crystal's competing phases, calculated in our DFT code with r²SCAN at 0 K. Any lower form of its own formula is ignored. These energies put the crystal 4 meV per atom above its competing phases of other formulas, which is within the functional's error, so it is taken as level with them, which narrows the chemical potentials' range or fixes them.", "p-type limit: −0.25 eV, counted from the valence-band top into the gap, and so inside the band. Only with the Fermi level there would Ge on Be (2+) cost nothing. By HSE06's edges that is too near the edge to tell whether p-type doping is hindered. This is with chemical potentials, counted from the elements at 0 K, of −0.23 eV for Be, −0.16 eV for Ge, −0.29 eV for As and −0.49 eV for P, in equilibrium with solid BeGeAs₂ from the Materials Project, solid BeGeP₂ from the Materials Project, solid Be₃P₂ (structure by analogy) and solid BeP₂ from the Materials Project. The limit depends on how stable solid Be₃P₂ really is, for which only a predicted structure was used.", "In that growth, with the Fermi level at the valence-band top, the formation energies, in the order in which the donors would pin it, are 0.50 eV for Ge on Be (2+), 0.41 eV for P on Ge (+), 0.54 eV for As on Ge (+), 2.06 eV for P on Be (3+), 2.19 eV for As on Be (3+), 1.69 eV for interstitial Be (2+), 2.23 eV for As on Be (2+, spin 1/2), 2.34 eV for P on Be (2+, spin 1/2), 1.40 eV for the P vacancy (+), 4.50 eV for interstitial P (3+), 4.58 eV for interstitial As (3+), 1.65 eV for the As vacancy (+), 3.57 eV for interstitial Ge (2+), 4.14 eV for interstitial P (2+, spin 1/2), 2.13 eV for Be on As (+), 4.51 eV for interstitial As (2+, spin 1/2), 2.32 eV for Be on P (+), 2.43 eV for interstitial Be (+, spin 1/2), 2.69 eV for As on Be (+), 2.94 eV for P on Be (+), 3.50 eV for interstitial P (+), 4.00 eV for interstitial As (+) and 4.78 eV for interstitial Ge (+, spin 1/2). Where a defect costs more at a greater charge, by these energies it never takes that charge with the Fermi level in the gap. Ge on Be (2+) has 3 P at 2.32 Å and 1 As at 2.39 Å, where Be had 3 P at 2.18 Å and 1 As at 2.25 Å.", "n-type limit: 0.07 eV, counted from the conduction-band bottom into the gap. With the Fermi level there, Be on Ge (2−) costs nothing. By HSE06's edges that is too near the edge to tell whether n-type doping is hindered. This is with chemical potentials, counted from the elements at 0 K, of −0.78 eV for Be, −0.05 eV for Ge, −0.07 eV for As and −0.26 eV for P, in equilibrium with solid BeGeAs₂ from the Materials Project, solid BeGeP₂ from the Materials Project, solid GeAs₂ from the Materials Project and solid GeAs from the Materials Project.", "In that growth, with the Fermi level at the conduction-band bottom, the formation energies, in the order in which the acceptors would pin it, are −0.14 eV for Be on Ge (2−), 0.92 eV for the Be vacancy (2−), 0.54 eV for Ge on As (−), 0.58 eV for Ge on P (−), 3.31 eV for the Ge vacancy (4−), 2.86 eV for the Ge vacancy (3−, spin 1/2), 2.67 eV for the Ge vacancy (2−, spin 1), 4.30 eV for Be on As (3−), 4.35 eV for Be on P (3−), 3.21 eV for Be on As (2−, spin 1/2), 3.26 eV for Be on P (2−, spin 1/2), 1.70 eV for the As vacancy (−), 5.12 eV for interstitial As (3−), 5.14 eV for interstitial P (3−), 1.73 eV for the Be vacancy (−, spin 1/2), 1.81 eV for the P vacancy (−), 4.62 eV for interstitial As (2−, spin 1/2), 4.65 eV for interstitial P (2−, spin 1/2), 3.01 eV for Be on As (−, spin 1), 3.11 eV for Be on P (−), 3.18 eV for the Ge vacancy (−, spin 1/2), 3.52 eV for interstitial P (−) and 3.96 eV for interstitial As (−). Where a defect costs more at a greater charge, by these energies it never takes that charge with the Fermi level in the gap. Be on Ge (2−) has 3 P at 2.19 Å and 1 As at 2.26 Å, where Ge had 3 P at 2.33 Å and 1 As at 2.41 Å.", "The P vacancy (3+), the P vacancy (2+), the As vacancy (3+), the As vacancy (2+), interstitial Ge (4+), interstitial Ge (3+), Be on P (3+), Be on P (2+), Be on As (3+) and Be on As (2+) are left out, since each doesn't hold that charge here, and takes electrons from the valence band or from distant atoms. The P vacancy (3−), the P vacancy (2−), the As vacancy (3−) and the As vacancy (2−) are left out, since each doesn't hold that charge here, and gives electrons to the conduction band or to distant atoms. Whether a defect holds a charge was tested only in PBEsol or r²SCAN, so a state that is left out might be held with the Fermi level between r²SCAN's band edge and HSE06's. Both limits lie beyond r²SCAN's own band edges, so such a state could pin the Fermi level sooner. A hole or an electron in a wide orbital that is made of a band's own states is taken to move with that band's edge from r²SCAN to HSE06. The formation energies above include that change, which is 0.17 eV for interstitial Ge (+, spin 1/2), 0.26 eV for the Be vacancy (−, spin 1/2), 0.35 eV for Be on P (3−) and 0.35 eV for Be on As (3−).", "The remaining notes are on the crystal's structure and ground state.", "At its size, the gap in r²SCAN is typically 20 to 40% too narrow, by our tests, and can be under half the real one."]}, "run_times": {"this_property": ["Our DFT code, r²SCAN single point, 2 runs (8 atoms): 6 s (72 k-points) and 11 s (245 k-points) on 4 vCPUs (AMD EPYC).", "Our DFT code, HSE06 single point with band energies (8 atoms, 5×5×5 k-mesh, bands at 3 k-points): 60 s on 16 vCPUs (AMD EPYC).", "Our DFT code, r²SCAN single point with band energies (8 atoms, 128 k-points, bands at 4 k-points): 6 s on 4 vCPUs (AMD EPYC 9R45).", "Our DFT code, r²SCAN DFPT Γ-point phonons, permittivity and Born charges with their ground state (8 atoms, 147 k-points, 9×9×9 k-mesh for the density and further k-points of its own for the field's response): 51 s on 16 vCPUs (AMD EPYC).", "pydefect, finite-size charge corrections, 174 runs: 2 to 4 s each on 4 vCPUs, summing to 7.3 min.", "Its runs, timed or not, include those on the perfect crystal, and any on an element, but not those behind its hull of competing phases."]}}